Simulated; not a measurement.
{"formula": "RbH4Cl", "space_group": "Pmmn", "property": "Bader charges", "method": {"name": "r²SCAN, with Bader's analysis of the density", "program": "our DFT code", "known_error": "In our tests on over 100 crystals, our DFT code's and VASP's mean charges of an element differed by 0.01 e in the median, and by about 0.3 e at most, in perchlorates, where our DFT code's match a calculation with all the electrons."}, "notes": ["A Bader charge is not an oxidation state: in a salt it's usually smaller, and in an alloy it also counts how the atoms share the space.", "Our own script averages the atoms' charges, and gives any maximum of the density on a bond between two like atoms of a non-metal or metalloid to those atoms.", "The remaining notes are on the crystal's structure and ground state.", "The gap in r²SCAN is typically 20 to 30% too narrow, by our tests."], "values": {"mean_charges_e": {"Rb": 0.87, "H": -0.01, "Cl": -0.84}, "mean_basin_volumes_Å3": {"Rb": 28.7, "H": 9.0, "Cl": 38.3}}, "structure": {"origin_choice": 2, "cell": {"a": 5.143, "b": 6.503, "c": 6.184}, "sites": [["Rb", "2a", 0.25, 0.25, 0.1765], ["H", "4e", 0.25, 0.0112, 0.6498], ["H", "4e", 0.25, 0.5598, 0.5547], ["Cl", "2b", 0.25, 0.75, 0.1414]], "relaxed_in": "r²SCAN", "starting_structure": "a calculated one from the Alexandria database"}, "ground_state": {"method": "r²SCAN", "program": "our DFT code", "energy_above_hull_meV_per_atom": 31, "magnetic_order": "none"}, "notes_on_the_results": {"notes": ["The remaining notes are on the crystal's structure and ground state.", "The crystal's relaxation began in space group P-1 with 12 atoms in the primitive cell, and ended within 0.03 Å of the higher symmetry of space group Pmmn."]}, "run_times": {"this_property": ["Our DFT code, r²SCAN single point with Bader charges (12 atoms, 180 k-points): 7 s on 4 vCPUs (Intel Xeon)."]}}